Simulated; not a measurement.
{"title": "Pb (adatom) + Si (top layer) → Pb (top layer) + Si (adatom), on Si₀.₇₅Ge₀.₂₅(001)-2×1, strained to the lattice of Si (−1.0%), with its path", "sort": "an adatom's exchange into the top layer", "process": "epitaxy on Si₀.₇₅Ge₀.₂₅ from the vapour, or its doping, pretreatment or contamination", "equation": "Pb (adatom) + Si (top layer) → Pb (top layer) + Si (adatom)", "surface": "Si₀.₇₅Ge₀.₂₅(001)-2×1, strained to the lattice of Si (−1.0%): rows of dimers, eight to a cell. It is clean. Before the step it holds one adatom, in the lowest place that was found outside the top layer. The displaced atom ends wherever the lowest path that was found leaves it, which needn't be its own lowest place.", "series": [{"series": "an adatom's exchange into the top layer, as the dopant changes (crystal: Si₀.₇₅Ge₀.₂₅; face: (001)-2×1; cover: none; strain: that of growth on Si)", "what_changes": "the dopant", "here": "Pb"}, {"series": "an adatom's exchange into the top layer, as the crystal changes (dopant: Pb; face: (001)-2×1; cover: none; strain: that of growth on Si)", "what_changes": "the crystal", "here": "Si₀.₇₅Ge₀.₂₅"}], "method": {"slab": "The slab has 7 atomic layers, and was built, before its strain, at the weighted mean of the r²SCAN+rVV10 lattice constants of Si and Ge. Its atoms are in one fixed random arrangement, apart from the site's, and other arrangements would give other values. Its lowest two layers are held, as is the underside's ending of H. The top's reconstruction and cover were chosen, and weren't tested against others. For this record DFT relaxed all but the 64 held atoms of the slab's 145 (PbGe₂₇Si₈₅H₃₂), in a periodic cell of 15.37 by 15.37 Å at 90° (2.36 nm²) that is 25 Å high.", "dft": "Plane-wave PAW DFT in our DFT code, with a cutoff of 510 eV (around which the plane waves fade out), the single k-point (0.25, 0.25), Gaussian smearing of 0.02 eV and a dipole correction. Structures were converged on r²SCAN+rVV10's own forces, to 0.03 eV/Å unless a doubt says otherwise, by our optimiser, in which a learned potential only chooses the next point. Each energy is then a single point with a search for lower electronic states, magnetic ones included. The values in HSE06-D3(BJ), rev-vdW-DF2 and RPBE are such single points on r²SCAN+rVV10's structures, and not those methods' own minima or saddles. RPBE has no dispersion term, so can put a state that dispersion binds, as it does a large adsorbed molecule, far too high.", "search": "Paths were searched with the potential PET-MAD (PET-MAD-S 1.6, learned from r²SCAN without spin), with D3(BJ) added. It relaxed 28 chains of images to 7 given ends, and found 26 paths, repeats included. 6 of the lowest paths were then tried in DFT. The record gives one that runs downhill from the gas if there is one, and otherwise the lowest, preferring those without side reactions. Each saddle has a negative curvature in DFT, and was followed down on both sides. A lower path, or another reaction altogether, may exist.", "zero_point_terms": "They are harmonic, from the vibrations of 6 atoms at and around the reacting bonds, with all the others held. Each is for r²SCAN+rVV10's own states, and needn't suit a method whose value is between others. ", "warnings": "The optimiser's points go through the program's interface for dynamics, which can warn of a trajectory's energy whenever the search jumps to an unrelated structure. A real change of electronic state at a given structure shows against its single point, and is then listed as a doubt."}, "known_errors": ["This sort of step hasn't been checked against measurements. Where 17 of our saddles' energies from the gas were set against experiments, mostly for small molecules on silicon and metals, r²SCAN+rVV10 was off by 0.38 eV on average (70% of their mean size), and too low in 16. On the same structures the error was 0.30 eV (55%) in rev-vdW-DF2, 0.28 eV (51%) in RPBE.", "In 94 random steps of this kind, a second search with two to four times the tries found a path more than 0.1 eV lower, or one with no barrier, in 6, where barriers averaged 1.0 eV. Six slower ones hadn't ended, and neither search can find a mechanism that wasn't among its routes.", "On our structures, mostly of non-metals, VASP's single points repeated 133 of r²SCAN+rVV10's barriers to 0.008 eV on average (1% of their mean size), and 159 reaction energies to 0.012 eV (1%). A finer k-mesh moved such values by under 0.01 eV on average (under 1%), and by 0.17 eV at most.", "Energies are electronic ones, extrapolated to no smearing, with no zero-point, thermal or entropy terms and no spin–orbit coupling. They hold for this slab and coverage, and the slab's size wasn't varied for this case."], "doubts": ["Some of these results are doubtful; see the notes after them."], "reacting_bonds": {"site_and_mechanism": "the Pb adatom takes a top Si atom's place, and pushes it out onto the surface"}, "outcome": "6 saddles were found on the path.", "values": [{"quantity": "barrier", "definition": "The energy of saddle 5 less that of the surface before the step. It's the path's largest rise from a minimum to a later saddle.", "eV": {"r²SCAN+rVV10": 1.37, "HSE06-D3(BJ)": 1.5, "rev-vdW-DF2": 1.3, "RPBE": 1.31}, "agreement": "The slab's 3 methods with dispersion span 0.20 eV, or 15% of r²SCAN+rVV10's value.", "zero_point_term_to_add_eV": {"r²SCAN+rVV10": -0.02}}, {"quantity": "reverse barrier"}, {"quantity": "reaction energy", "definition": "The energy of the path's end less that of the surface before the step. It's negative where the step releases energy. The product is the minimum in which this path ends, and may not be the lowest.", "eV": {"r²SCAN+rVV10": 0.35, "HSE06-D3(BJ)": 0.39, "rev-vdW-DF2": 0.36, "RPBE": 0.39}, "agreement": "The slab's 3 methods with dispersion agree on the sign, and span 0.04 eV, or 11% of r²SCAN+rVV10's value. RPBE, without dispersion, has the same sign as r²SCAN+rVV10.", "zero_point_term_to_add_eV": {"r²SCAN+rVV10": -0.01}}], "notes": ["HSE06-D3(BJ)'s values are less sure, since the program warned of the surface before the step, saddle 1, saddle 2, saddle 3, saddle 4, saddle 5, saddle 6 and the path's end (dispersion reference change)."], "states": {"about": "All of these are r²SCAN+rVV10's, unless a key names another method. An atom's number is its place in the cell, and a bonded neighbour is any atom within about 1.3 times the sum of the covalent radii, which at a saddle can be a mere contact. Energies count from the surface before the step, with any arriving gas far away. An imaginary wavenumber is from DFT's curvature along a direction that the optimiser's model gave, so its size is a lower limit. Bader's charges are left out where their basins were doubtful, and on a slab with covalent bonds between like atoms, where their signs can mislead. Löwdin's are on another scale, and are too positive by the electrons that their orbitals miss, as their mean shows. Atoms' moments are Hirshfeld's. A slab's gap and edges are those of the whole thin slab at its k-points, surface states and underside included, so they aren't the material's own. Those points omit Γ, so they can overstate even the slab's gap, and serve only to compare states. The dipole is the whole cell's, and is positive where its positive end is on top.", "in_order": [{"state": "the surface before the step", "is": "a minimum", "energy_eV": 0.0, "bonded_neighbours_Å": {"Si4": "Si3 2.35, Si20 2.41, Ge32 2.42, Pb145 2.84", "Pb145": "Si8 2.74, Si4 2.84, Si20 2.97"}, "loewdin_charges_e": {"Si4": -0.07, "Pb145": 0.33, "mean of all atoms": 0.04}, "gap_eV": {"r²SCAN+rVV10": 0.59, "HSE06-D3(BJ)": 0.95}, "band_edges_from_the_vacuum_eV": {"r²SCAN+rVV10": {"highest_filled": -5.01, "lowest_empty": -4.42}, "HSE06-D3(BJ)": {"highest_filled": -5.14, "lowest_empty": -4.19}}, "dipole_e_Å": 0.01}, {"state": "the path's start", "is": "a minimum", "energy_eV": 0.0}, {"state": "saddle 1", "is": "a saddle", "energy_eV": 0.47, "imaginary_wavenumber_per_cm": 68, "bonded_neighbours_Å": {"Si4": "Si3 2.35, Si20 2.39, Ge32 2.41", "Pb145": "Si5 2.86, Si1 3.25, Ge17 3.03"}, "loewdin_charges_e": {"Si4": -0.14, "Pb145": 0.35, "mean of all atoms": 0.04}, "gap_eV": {"r²SCAN+rVV10": 0.44, "HSE06-D3(BJ)": 0.71}, "dipole_e_Å": -0.01, "other_bonds_since_the_reactants": "Si1–Pb145, Si5–Pb145 and Ge17–Pb145 formed, and Si4–Pb145 and Si8–Pb145 parted"}, {"state": "intermediate 1", "is": "a minimum", "energy_eV": 0.1, "other_bonds_since_the_reactants": "Si1–Pb145, Si5–Pb145 and Ge17–Pb145 formed, and Si4–Pb145, Si8–Pb145 and Si20–Pb145 parted"}, {"state": "saddle 2", "is": "a saddle", "energy_eV": 0.57, "imaginary_wavenumber_per_cm": 31, "bonded_neighbours_Å": {"Si4": "Si20 2.37, Si3 2.41, Ge32 2.41, Pb145 3.04", "Pb145": "Si1 2.78, Si4 3.04"}, "loewdin_charges_e": {"Si4": -0.08, "Pb145": 0.44, "mean of all atoms": 0.04}, "gap_eV": {"r²SCAN+rVV10": 0.46, "HSE06-D3(BJ)": 0.8}, "dipole_e_Å": 0.13, "other_bonds_since_the_reactants": "Si1–Pb145 formed, and Si8–Pb145 and Si20–Pb145 parted"}, {"state": "intermediate 2", "is": "a minimum", "energy_eV": 0.07, "other_bonds_since_the_reactants": "Si1–Pb145, Si13–Pb145 and Si29–Pb145 formed, and Si4–Pb145, Si8–Pb145 and Si20–Pb145 parted"}, {"state": "saddle 3", "is": "a saddle", "energy_eV": 1.25, "imaginary_wavenumber_per_cm": 45, "bonded_neighbours_Å": {"Si4": "Si3 2.21, Pb145 2.62, Ge19 2.93", "Pb145": "Si4 2.62, Si20 2.79, Ge32 2.91"}, "loewdin_charges_e": {"Si4": 0.26, "Pb145": 0.19, "mean of all atoms": 0.04}, "gap_eV": {"r²SCAN+rVV10": 0.73, "HSE06-D3(BJ)": 1.1}, "dipole_e_Å": -0.11, "other_bonds_since_the_reactants": "Si4–Ge19 and Ge32–Pb145 formed, and Si4–Si20, Si4–Ge32 and Si8–Pb145 parted"}, {"state": "intermediate 3", "is": "a minimum", "energy_eV": 1.02, "other_bonds_since_the_reactants": "Si4–Ge19, Si4–Si31 and Ge32–Pb145 formed, and Si4–Si20, Si4–Ge32 and Si8–Pb145 parted"}, {"state": "saddle 4", "is": "a saddle", "energy_eV": 1.27, "imaginary_wavenumber_per_cm": 122, "bonded_neighbours_Å": {"Si4": "Si3 2.22, Si31 2.43, Pb145 2.81", "Pb145": "Ge32 2.77, Si4 2.81, Si20 2.82"}, "loewdin_charges_e": {"Si4": 0.15, "Pb145": 0.15, "mean of all atoms": 0.04}, "gap_eV": {"r²SCAN+rVV10": 0.69, "HSE06-D3(BJ)": 1.07}, "dipole_e_Å": -0.09, "other_bonds_since_the_reactants": "Si4–Si31 and Ge32–Pb145 formed, and Si4–Si20, Si4–Ge32 and Si8–Pb145 parted"}, {"state": "intermediate 4", "is": "a minimum", "energy_eV": 1.1, "other_bonds_since_the_reactants": "Si4–Si15, Si4–Si31 and Ge32–Pb145 formed, and Si4–Si20, Si4–Ge32 and Si8–Pb145 parted"}, {"state": "saddle 5", "is": "a saddle", "energy_eV": 1.37, "imaginary_wavenumber_per_cm": 159, "bonded_neighbours_Å": {"Si4": "Si3 2.24, Si15 2.46, Si31 2.58, Pb145 2.87", "Pb145": "Ge32 2.79, Si20 2.82, Si4 2.87"}, "loewdin_charges_e": {"Si4": 0.08, "Pb145": 0.21, "mean of all atoms": 0.04}, "moments_muB": {"cell": 0.0, "Si3": 0.25, "Si16": -0.11}, "gap_eV": {"r²SCAN+rVV10": 0.17, "HSE06-D3(BJ)": 0.43}, "dipole_e_Å": -0.04, "other_bonds_since_the_reactants": "Si4–Si15, Si4–Si31 and Ge32–Pb145 formed, and Si4–Si20, Si4–Ge32 and Si8–Pb145 parted"}, {"state": "intermediate 5", "is": "a minimum", "energy_eV": 0.81, "other_bonds_since_the_reactants": "Si3–Pb145, Si4–Si15 and Ge32–Pb145 formed, and Si4–Si20, Si4–Ge32 and Si8–Pb145 parted"}, {"state": "saddle 6", "is": "a saddle", "energy_eV": 1.02, "imaginary_wavenumber_per_cm": 125, "bonded_neighbours_Å": {"Si4": "Si3 2.35, Si15 2.54", "Pb145": "Ge32 2.79, Si20 2.82, Si3 2.92"}, "loewdin_charges_e": {"Si4": 0.09, "Pb145": 0.13, "mean of all atoms": 0.04}, "gap_eV": {"r²SCAN+rVV10": 0.39, "HSE06-D3(BJ)": 0.73}, "dipole_e_Å": -0.13, "other_bonds_since_the_reactants": "Si3–Pb145, Si4–Si15 and Ge32–Pb145 formed, and Si4–Si20, Si4–Ge32, Si4–Pb145 and Si8–Pb145 parted"}, {"state": "the path's end", "is": "a minimum", "energy_eV": 0.35, "bonded_neighbours_Å": {"Si4": "Si3 2.36, Si15 2.38, Si31 2.43", "Pb145": "Si3 2.77, Si20 2.78, Ge32 2.79"}, "loewdin_charges_e": {"Si4": 0.01, "Pb145": 0.1, "mean of all atoms": 0.04}, "gap_eV": {"r²SCAN+rVV10": 0.52, "HSE06-D3(BJ)": 0.89}, "dipole_e_Å": -0.1, "other_bonds_since_the_reactants": "Si3–Pb145, Si4–Si15, Si4–Si31 and Ge32–Pb145 formed, and Si4–Si20, Si4–Ge32, Si4–Pb145 and Si8–Pb145 parted"}]}, "structures": {"about": "Positions in Å of the reacting groups and the atoms that hold them, with the vacuum along +z. The slab is periodic in its plane, so two bonded atoms may be printed a cell apart. The minima and saddles are r²SCAN+rVV10's.", "the path's start": "Si1 16.34 -0.04 14.69; Si3 8.61 0.01 14.64; Si4 10.88 0.11 15.21; Si5 15.96 3.84 15.45; Si8 10.82 3.75 15.17; Si15 8.32 -3.84 15.44; Ge17 15.40 2.01 13.93; Ge19 7.75 2.09 13.99; Si20 11.38 1.94 13.72; Si31 7.80 -2.05 13.95; Ge32 11.50 -1.86 13.94; Pb145 12.53 2.04 16.46", "saddle 1": "Si1 16.01 0.11 15.00; Si3 8.75 -0.03 14.67; Si4 11.01 0.03 15.31; Si5 15.93 3.86 15.21; Si8 11.11 3.71 15.09; Si15 8.32 -3.84 15.45; Ge17 15.43 2.00 13.67; Ge19 7.83 2.06 14.08; Si20 11.42 1.82 13.78; Si31 7.82 -2.05 13.96; Ge32 11.46 -1.87 13.89; Pb145 13.84 2.20 16.24", "saddle 2": "Si1 15.82 -0.03 15.15; Si3 8.76 -0.03 14.81; Si4 11.13 0.02 15.23; Si5 15.94 3.83 15.41; Si8 10.59 3.86 14.72; Si15 8.34 -3.84 15.43; Ge17 15.44 1.98 13.90; Ge19 7.80 2.01 14.06; Si20 11.47 1.89 13.81; Si31 7.84 -2.02 13.97; Ge32 11.50 -1.89 13.81; Pb145 13.67 -0.01 16.90", "saddle 3": "Si1 16.32 -0.02 14.69; Si3 7.31 -0.16 15.42; Si4 9.51 0.02 15.53; Si5 16.00 3.87 15.45; Si8 10.56 3.94 14.69; Si15 8.27 -3.83 15.34; Ge17 15.42 2.04 13.94; Ge19 7.83 1.90 14.04; Si20 11.47 1.98 13.83; Si31 7.73 -1.99 13.92; Ge32 11.41 -1.79 13.95; Pb145 12.10 0.24 15.92", "saddle 4": "Si1 16.32 -0.03 14.70; Si3 6.62 -0.10 15.08; Si4 8.65 -0.76 15.69; Si5 16.00 3.86 15.45; Si8 10.54 3.82 14.71; Si15 8.42 -3.69 15.37; Ge17 15.39 2.02 13.96; Ge19 7.74 1.90 14.07; Si20 11.42 1.82 13.95; Si31 7.84 -2.01 13.78; Ge32 11.52 -1.92 13.80; Pb145 11.38 -0.17 15.94", "saddle 5": "Si1 16.35 -0.03 14.70; Si3 7.26 -0.07 15.04; Si4 8.60 -1.45 16.18; Si5 15.99 3.86 15.46; Si8 10.54 3.82 14.71; Si15 8.45 -3.74 15.30; Ge17 15.41 2.02 13.96; Ge19 7.75 2.07 14.03; Si20 11.42 1.81 13.95; Si31 7.84 -1.98 13.77; Ge32 11.52 -1.90 13.88; Pb145 11.13 -0.11 15.99", "saddle 6": "Si1 16.34 -0.03 14.70; Si3 8.12 -0.26 15.17; Si4 7.61 -1.86 16.81; Si5 15.99 3.86 15.46; Si8 10.55 3.84 14.71; Si15 8.37 -3.64 15.17; Ge17 15.40 2.02 13.96; Ge19 7.77 1.92 14.12; Si20 11.41 1.84 13.95; Si31 7.84 -1.94 13.63; Ge32 11.47 -1.84 13.81; Pb145 10.93 -0.10 15.93", "the path's end": "Si1 16.36 -0.02 14.68; Si3 8.41 -0.24 15.23; Si4 7.02 -1.98 16.01; Si5 16.00 3.87 15.45; Si8 10.56 3.85 14.70; Si15 8.40 -3.73 15.18; Ge17 15.41 2.03 13.96; Ge19 7.76 1.84 14.14; Si20 11.45 1.88 13.91; Si31 7.73 -1.97 13.68; Ge32 11.55 -1.83 13.88; Pb145 11.08 0.01 15.93"}, "notes_on_the_results": {"doubts": ["The single point of saddle 5 has a force of 0.19 eV/Å, where the run that made its structure had 0.02. That run had no spin, and the single point has moments.", "The single point of saddle 6 has a force of 0.15 eV/Å, where the run that made its structure had 0.02."]}, "run_times": ["relaxations with the learned potential PET-MAD and D3(BJ), 5 runs (145 atoms): 75 to 432 s each on 8 vCPUs (AMD EPYC, Intel Xeon).", "r²SCAN+rVV10 relaxation in our DFT code, with the learned potential PET-MAD choosing the steps, 10 runs (145 atoms): 96 to 284 s each on 16 vCPUs (AMD EPYC, Intel Xeon).", "r²SCAN+rVV10 single point in our DFT code, with a search for lower electronic states, 23 runs (145 atoms): 179 to 692 s each on 16 vCPUs (AMD EPYC, AMD EPYC 9755, Intel Xeon, Intel Xeon Platinum 8488C).", "search for the step's paths with the learned potential PET-MAD and D3(BJ) (145 atoms): 7,012 s on 16 vCPUs (AMD EPYC).", "r²SCAN+rVV10 search for saddles and their ends in our DFT code, with the learned potential PET-MAD choosing the steps, 2 runs (145 atoms): 21,801 to 37,214 s each on 16 vCPUs (AMD EPYC, Intel Xeon).", "rev-vdW-DF2 single point in our DFT code, with a search for lower electronic states (145 atoms): 80 s on 16 vCPUs (AMD EPYC).", "RPBE single point in our DFT code, with a search for lower electronic states (145 atoms): 136 s on 16 vCPUs (Intel Xeon Platinum 8488C).", "HSE06-D3(BJ) single point in our DFT code, with a search for lower electronic states (145 atoms): 25 s on one H100.", "rev-vdW-DF2 single points on 7 structures in our DFT code, with a search for lower electronic states (145 atoms): 743 s on 16 vCPUs (AMD EPYC).", "RPBE single points on 7 structures in our DFT code, with a search for lower electronic states (145 atoms): 770 s on 16 vCPUs (AMD EPYC).", "HSE06-D3(BJ) single points on 7 structures in our DFT code, with a search for lower electronic states (145 atoms): 394 s on one H100.", "r²SCAN+rVV10 force constants by finite differences in our DFT code, 8 runs (145 atoms): 474 to 1,672 s each on 16 vCPUs (AMD EPYC, AMD EPYC 9755, Intel Xeon 6975P-C, Intel Xeon Platinum 8259CL)."]}